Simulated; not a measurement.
{"property": "binding of a point defect to a dislocation", "host": "Si", "host_structure": "diamond-cubic", "dislocation": "Frank partial of interstitial type", "burgers_vector": "1/3⟨111⟩, 3.14 Å long", "line": "⟨110⟩", "fault_plane": "{111}", "form": "5/7 ring, with every atom fourfold (rings as seen along the line)", "defect": "interstitial F", "series": ["Interstitials at the Frank partial of interstitial type in Si, by defect", "Interstitial F at the dislocations of Si, by dislocation", "Interstitial F at the Frank partial of interstitial type in diamond-cubic elements, by host"], "definition": "The defect's energy in the perfect crystal less that at its best place found at the core, each over the same cell without it, so that a positive value means attraction. The defect is defined by the atoms added and removed, and may take any shape. The main value has the Fermi level at the middle of each method's own gap, and on each side the charge that HSE06 makes stable there, among those found. The cores' own bands keep their filling.", "cell": "A periodic cell of 624 atoms, 15.4 Å long along the line, has two straight dislocations of opposite sign, joined by a ribbon of extrinsic stacking fault. Each lies 19 Å from the nearest other, and the cell was strained to cancel its mean stress, except along the line. One dislocation takes the defect.", "method": "Plane-wave PAW DFT in our DFT code, at 0 K, with no vibrations or spin–orbit coupling. Every run has a cutoff of 330 eV (the middle of its fade, and below the program's default for many elements) and Gaussian smearing of 0.01 eV. r²SCAN relaxed the structures, at its own lattice. The values in HSE06 and a dielectric-dependent r²SCAN hybrid (8.5% exact exchange, which is 1/ε∞ in r²SCAN) are single points on those. Each supercell's energy follows our DFT code's search for lower electronic states, magnetic ones included. The reference is a perfect supercell of 576 atoms with the same length along the line. Forces are under 0.02 eV/Å, at the k-point (¼, ¼, ¼). Charged cells have Kumagai and Oba's correction, with r²SCAN's static permittivity (a mean of 11.7), and the two cells are aligned by the potential at the atoms farthest from the cores. A charge counts only where our own test finds its carriers bound to the defect, and not spread through the cell or along a core. A carrier that only a hybrid's own relaxation would trap is missed.", "search": "At the core the learned potential PET-MAD made 96 relaxations, from unlike hollows and other places and from random leaps. At each charge of the main search another learned potential relaxed 76 starts. DFT relaxed 12 structures: the lowest of those, and at other charges its own lowest. The perfect crystal was searched likewise, with 7 in DFT.", "known_errors": "This kind of calculation missed its small check against measurements. In Si, r²SCAN binds neutral O 44% and neutral B 90% more strongly than measured, and neutral Au 53% more weakly, though measurements average over sites. A weaker check of sites, mostly against images of nitride alloys, passed with 9 of 10: in eight cases in GaN, AlN and diamond (four from one experiment) r²SCAN puts the solute on the observed side of the core, as its size alone would, and in GaN it picks the dislocation that gathers more Al, but not the one that gathers more Mg. Binding energies in other hosts, and the charge levels, are unchecked. In 15 repeats, a cell with 1.8 times the atoms changed r²SCAN's binding by 0.025 eV (3%) on average, and by up to 0.08 eV (20%) for a charged dopant in GaAs. In 5, a longer line changed it by 0.016 eV (1%) on average. In 29 random cases, two searches from different seeds, one twice as wide and neither with exchanges of atoms, gave main values within 0.05 eV in 25. For a vacancy and an interstitial in SiC they differed by 0.6 and 0.7 eV (19 and 66%). In 6 cases the energy at some charge differed by over 0.1 eV, so the other charges and the levels are less sure. On 67 bindings in 14 semiconductors, r²SCAN in VASP differed by 0.024 eV (2%) on average, and at most by 0.18 eV (43%), for Cu in InP. That leaves out five in which VASP ended in another spin state, and those in which it gave no value. In 58 tests of r²SCAN, PBEsol and RPBE on small cells, these settings gave forces within 0.5% of those at 600 eV with the default cores.", "charge": {"at_the_core": 1, "in_the_perfect_crystal": 1}, "binding_energy_eV": {"r²SCAN": 1.19, "HSE06": 1.18, "dielectric-dependent r²SCAN hybrid": 1.2}, "agreement": "All find attraction. They span 0.02 eV, or 2% of their mean size.", "by_charge": {"+1": {"r²SCAN at the core": "2 Si at 1.81–1.87 Å, 0.0 μB", "r²SCAN in the perfect crystal": "2 Si at 1.75 Å, 0.0 μB", "binding_eV": {"r²SCAN": 1.19, "HSE06": 1.18}}, "0": {"r²SCAN at the core": "1 Si at 1.64 Å, 1.0 μB", "r²SCAN in the perfect crystal": "leaves electrons in a band"}, "−1": {"r²SCAN at the core": "1 Si at 1.63 Å, 0.0 μB", "r²SCAN in the perfect crystal": "10 Si at 2.33–2.77 Å, 0.0 μB", "binding_eV": {"r²SCAN": 1.22, "HSE06": 1.14}}, "−3": {"r²SCAN at the core": "not calculated", "r²SCAN in the perfect crystal": "leaves electrons in a band"}}, "charge_levels": {"about": "Transitions between the charges that count, in eV above the perfect crystal's valence edge, so with no shallow, hydrogen-like ones. HSE06 has only the charges that r²SCAN makes stable in or near its gap, at the core or in the crystal. The core's are given only within the window in which the clean core stays neutral, as judged by the clean array's bands and by opening a bond to trap two carriers.", "r²SCAN": {"crystal's_gap": 0.77, "in_the_perfect_crystal": {"+1/−1": 0.56}, "window": [0.16, 0.42], "at_the_core": "none found", "binding_eV_with_the_Fermi_level_at_the_window's_ends": [1.19, 1.19]}, "HSE06": {"crystal's_gap": 1.15, "in_the_perfect_crystal": {"+1/−1": 0.83}, "window": [0.19, 0.8], "at_the_core": "none found", "binding_eV_with_the_Fermi_level_at_the_window's_ends": [1.18, 1.18]}}, "structures_in_r²SCAN": {"about": "Of the main states. Atoms are given in Å from the guest, with z along the line, and at the core y normal to {111}. The crystal's nearest neighbours are 2.36 Å apart. An interstitial's clean site is the six nearest atoms of the clean cell. A Löwdin charge depends on its basis, and suits only a comparison of the two places.", "clean_core": {"period_ang": 3.85, "in_7.70_ang_of_line": {"rings_of_3_4_5_or_7_atoms": {"5": 4, "7": 6}, "atoms_without_their_four_usual_neighbours": {}}, "shortest_and_longest_bonds_ang": {"Si–Si": [2.26, 2.54]}, "least_and_greatest_bond_angle_deg": [86, 133]}, "at_the_core": {"ang_from_the_core's_middle": 2.8, "side": "away from the extra half-plane (stretched)", "clean_site's_Voronoi_volume_percent_over_the_crystal's": 3.8, "electron's_potential_energy_at_the_clean_site_over_the_far_atoms'_eV": -0.23, "nearest_atoms": "2 Si at 1.81–1.87 Å", "host_atoms_that_moved_over_0.3_bonds": 0, "Lowdin_charge_e": -0.42, "moment_added_to_the_cell_muB": 0.0, "charge_correction_eV": 0.06, "atoms": ["F 0.00 0.00 0.00", "Si -0.29 1.78 -0.10", "Si -0.39 -1.81 0.27", "Si 0.71 -2.42 -1.68", "Si 2.70 -1.51 -0.71", "Si -1.46 2.12 1.89", "Si -1.47 2.14 -2.09", "Si 1.89 2.75 -0.27", "Si -2.70 -2.10 0.09", "Si 0.70 -2.43 2.33", "Si 3.22 -0.22 1.27", "Si -0.39 -1.29 -3.61", "Si -0.24 1.26 3.77", "Si 3.04 2.08 1.64", "Si 3.22 -0.22 -2.56", "Si -0.24 1.26 -3.93"]}, "in_the_perfect_crystal": {"nearest_atoms": "2 Si at 1.75 Å", "host_atoms_that_moved_over_0.3_bonds": 0, "Lowdin_charge_e": -0.41, "moment_added_to_the_cell_muB": 0.0, "charge_correction_eV": 0.07, "atoms": ["F 0.00 0.00 0.00", "Si -0.03 1.75 0.01", "Si -0.03 -1.75 0.01", "Si 2.27 2.10 0.01", "Si 1.12 -2.10 -1.98", "Si 1.12 -2.09 2.00", "Si -1.18 2.09 -1.98", "Si -1.18 2.09 2.00", "Si -2.33 -2.09 0.01", "Si 3.30 -1.19 -1.90", "Si 3.29 1.19 -1.92", "Si 3.30 -1.19 1.92", "Si 3.29 1.19 1.94", "Si -0.02 1.18 -3.83", "Si -0.04 -1.19 -3.83", "Si -0.02 1.18 3.85", "Si -0.04 -1.19 3.85", "Si -3.35 -1.18 -1.92", "Si -3.36 1.19 -1.90", "Si -3.35 -1.18 1.94", "Si -3.36 1.19 1.92"]}}, "run_times": ["r²SCAN relaxation of the host alone in the dipole's cell, with a search for lower electronic states, in our DFT code (624 atoms): 403 s on 32 vCPUs (AMD EPYC).", "a search of a defect's sites and shapes, with the learned potential PET-MAD, 2 runs (576 to 624 atoms): 474 to 632 s each on 16 vCPUs (AMD EPYC).", "r²SCAN relaxation of the defect in the dipole's cell, with a search for lower electronic states, in our DFT code, 12 runs (625 atoms): 499 to 1,325 s each on 32 vCPUs (AMD EPYC, Intel Xeon).", "relaxations with a learned potential, and not DFT, 10 runs (577 to 625 atoms): 4 to 17 s each on one shared H100.", "r²SCAN relaxation of the host after the guest has left, in the dipole's cell, with a search for lower electronic states, in our DFT code, 2 runs (624 atoms): 772 to 843 s each on 32 vCPUs (AMD EPYC).", "HSE06 single point of the defect in the dipole's cell, with a search for lower electronic states, in our DFT code (625 atoms): 55 s on one H100.", "HSE06 single point of the host alone in the dipole's cell, with a search for lower electronic states, in our DFT code (624 atoms): 51 s on one H200.", "HSE06 single point of the defect in the dipole's cell, with a search for lower electronic states, in our DFT code (625 atoms): 51 s on one H200.", "r²SCAN relaxation of carriers that the clean core traps, in the dipole's cell, with a search for lower electronic states, in our DFT code, 2 runs (624 atoms): 420 to 443 s each on 32 vCPUs (AMD EPYC).", "dielectric-dependent r²SCAN hybrid single point of the defect in the dipole's cell, with a search for lower electronic states, in our DFT code (625 atoms): 63 s on one H200.", "dielectric-dependent r²SCAN hybrid single point of the host alone in the dipole's cell, with a search for lower electronic states, in our DFT code (624 atoms): 70 s on one H100.", "r²SCAN relaxation of the host alone in the perfect supercell, with a search for lower electronic states, in our DFT code (576 atoms): 321 s on 32 vCPUs (AMD EPYC).", "r²SCAN relaxation of the defect in the perfect supercell, with a search for lower electronic states, in our DFT code, 7 runs (577 atoms): 452 to 1,086 s each on 32 vCPUs (AMD EPYC, Intel Xeon).", "HSE06 single point of the defect in the perfect supercell, with a search for lower electronic states, in our DFT code, 2 runs (577 atoms): 45 to 47 s each on one H200.", "HSE06 single point of the host alone in the perfect supercell, with a search for lower electronic states, in our DFT code (576 atoms): 47 s on one H100.", "dielectric-dependent r²SCAN hybrid single point of the defect in the perfect supercell, with a search for lower electronic states, in our DFT code (577 atoms): 61 s on one H100.", "dielectric-dependent r²SCAN hybrid single point of the host alone in the perfect supercell, with a search for lower electronic states, in our DFT code (576 atoms): 56 s on one H200."]}